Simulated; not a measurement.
{"formula": "TlPbRuCl6", "space_group": "P-31c", "property": "electric field gradients and quadrupole couplings", "method": {"name": "r²SCAN+rVV10", "program": "dft", "known_error": "In our tests on 74 crystals, none a known magnet or with a U, 83 quadrupole couplings lay typically 10% from the measured ones, but small ones can be far off, and in four salts with nearly degenerate d orbitals Fe's Mössbauer splittings were mostly 1.6 to 3 times too large."}, "notes": ["The gradients are for atoms at rest. Vzz is the tensor's principal value of largest size. A coupling is the size of eQVzz/h, for the isotope's tabulated quadrupole moment Q (Stone, IAEA, INDC(NDS)-0833, 2021).", "Spin–orbit coupling is left out, which can move the gradients at and beside Tl and Pb. In our tests it moved some heavy elements' by next to nothing, and Bi's in Bi₂Se₃ by over half.", "We haven't compared a gradient at Tl and Pb with measurement, so the known error doesn't cover it.", "The gradients are those of the magnetic state, whose order, uneven filling of the orbitals or slight distortion can give a site a gradient or an asymmetry that the structure's symmetry forbids. Where it makes a site's atoms differ, the largest is given. An NQR line leaves out the hyperfine field of that order, which would split it.", "The remaining notes are on the crystal's structure and ground state.", "Without a U, the gap in r²SCAN+rVV10 of a compound with moments on an open d shell can be several times too narrow.", "With spin–orbit coupling a gap in r²SCAN+rVV10 is usually too narrow, so it needn't be nearer the real one than the gap without.", "The magnetic orders were compared without spin–orbit coupling, which is strong on Ru, and can change which is lowest.", "r²SCAN+rVV10 can choose the wrong magnetic order, or give one to a crystal that really has none."], "caution": "The crystal's structure or ground state is in some doubt; see the notes after the results.", "structure": {"cell": {"a": 7.036, "c": 12.266}, "sites": [["Tl", "2b", 0, 0, 0], ["Pb", "2c", "1/3", "2/3", 0.25], ["Ru", "2d", "2/3", "1/3", 0.25], ["Cl", "12i", 0.0548, 0.3957, 0.6378]], "relaxed_in": "r²SCAN+rVV10", "starting_structure": "a calculated one from the Alexandria database"}, "values": {"sites": {"Tl": {"Vzz_1e21_V_per_m2": -0.21, "asymmetry": 0.0}, "Pb": {"Vzz_1e21_V_per_m2": 15.4, "asymmetry": 0.0}, "Ru": {"Vzz_1e21_V_per_m2": 17.5, "asymmetry": 0.0, "isotope": "101Ru", "quadrupole_coupling_size_MHz": 195, "highest_NQR_line_MHz": 58.6}, "Cl": {"Vzz_1e21_V_per_m2": 13.2, "asymmetry": 0.67, "Vzz_axis": "towards a neighbouring Ru", "isotope": "35Cl", "quadrupole_coupling_size_MHz": 26.1, "highest_NQR_line_MHz": 14.0}}}, "ground_state": {"method": "r²SCAN+rVV10", "program": "dft", "energy_above_hull_meV_per_atom": 90, "magnetic_order": "ferromagnetic", "kind_of_order_is_decided_in_this_method": false}, "notes_on_the_results": {"notes": ["By Löwdin's projections, Cl's p orbital along the axis of Vzz holds 1.65 electrons, and the two across it 1.87 each on average. These counts move charge from anions to cations, so they compare only between sites with like neighbours, and to about 0.03 electron. In our tests such counts followed large changes of a gradient, but not always those of about 10%.", "The remaining notes are on the crystal's structure and ground state.", "The magnetic order is undecided, since the lowest states are too close to rank with confidence.", "The gap depends on the order: in r²SCAN+rVV10 and on the same k-points, another state, with opposed spins and no net moment, has a gap that is 0.07 eV wider."]}, "run_times": {"this_property": ["r²SCAN+rVV10 single point with electric field gradients (18 atoms, 96 k-points, spin-polarised): 3.6 min on 16 vCPUs (Intel Xeon).", "r²SCAN+rVV10 single point (18 atoms, 96 k-points, spin-polarised): 3.2 min on 16 vCPUs (Intel Xeon).", "Together these used 1.8 vCPU-hours."]}}